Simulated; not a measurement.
{"formula": "YScSe3", "space_group": "C2/m", "property": "point defect", "of": {"defect": "Y on Sc's site", "site": ["Sc", "2d", 0, 0.5, 0.5]}, "method": {"name": "r²SCAN+rVV10 supercell at one k-point, searched from several starting structures in PBEsol, corrected for its size, and set against HSE06's band edges", "program": "VASP 6.6.1, with our DFT code for the band edges and the permittivity, and pydefect 0.10.1 for the correction"}, "notes": ["Charges from +2 to −2 were calculated, in a supercell of 50 atoms whose images lie 11.0 Å apart. There, at one mean-value k-point, away from Γ, VASP relaxed 16 defect structures with PBEsol, and then, with r²SCAN+rVV10, the best at each charge that the defect held. A relaxation stops, often at its first step in the second functional, once it is predicted to gain under 4 meV more in the first or 8 meV in the second, and that gain is counted. One that runs out of steps may have up to 50 meV left. The size correction (after Kumagai and Oba) uses a static permittivity of 18 to 26 by axis. Of two sites it is on the one that is lowest at a charge of 0, by 0.10 eV in PBEsol. Its other charges were started only there, and on another site its levels may differ.", "An electron that might trap itself beside it wasn't sought. Only the nearest neighbours are listed, so longer bonds may be left out."], "caution": "The crystal's structure or ground state is in some doubt; see the notes after the results.", "values": {"host_band_gap_eV": 1.44, "stable_charges": [0], "transition_levels": [], "formation_energy_with_fermi_level_at_valence_band_top_eV": {"0": -0.05}, "formation_energy_with_fermi_level_in_mid_gap_eV": -0.05}, "structure": {"cell": {"a": 6.822, "b": 12.063, "c": 6.68, "beta": 109.79}, "sites": [["Y", "4g", 0, 0.3318, 0], ["Sc", "2a", 0, 0, 0], ["Sc", "2d", 0, 0.5, 0.5], ["Se", "4i", 0.25, 0, 0.743], ["Se", "8j", 0.244, 0.156, 0.2535]], "relaxed_in": "r²SCAN+rVV10", "starting_structure": "a calculated one from the Alexandria database"}, "ground_state": {"method": "r²SCAN+rVV10", "program": "our DFT code", "energy_above_hull_meV_per_atom": 25, "magnetic_order": "none"}, "notes_on_the_results": {"notes": ["Aligned by the mean electrostatic potential, HSE06's valence-band top lies 0.22 eV below r²SCAN+rVV10's, and its conduction-band bottom 0.23 eV above r²SCAN+rVV10's, whose gap is 0.99 eV with the supercell's settings. Unless it is said below, a deep level stays put while those edges move, so its depth changes by that edge's shift.", "The defect is neutral at every Fermi level, with no level in the gap.", "At a charge of 0, it has 6 Se at 2.80 Å, where Sc had 6 Se at 2.72 Å.", "These energies put the crystal 25 meV per atom above its competing phases of other formulas, which is within the functional's error, so it is taken as level with them, which narrows the chemical potentials' range or fixes them.", "When neutral it costs about nothing, so it mixes freely with the host.", "The remaining notes are on the crystal's structure and ground state.", "At its size, the gap in r²SCAN+rVV10 is typically 20 to 40% too narrow, by our tests, and can be under half the real one."], "on_the_method": {"known_error": "This sort of defect wasn't checked systematically, but donors' levels deeper than 0.1 eV were 0.4 eV from measured ones on average, and anion vacancies' 0.6 eV; formation energies were 0.5 eV off for Schottky and Frenkel pairs, nearly all in halides, and a like calculation of neutral oxygen vacancies was 0.8 eV off."}}, "run_times": {"this_property": ["Our DFT code, r²SCAN single point, 2 runs (10 atoms): 8 s (36 k-points) and 21 s (180 k-points) on 4 vCPUs (AMD EPYC).", "Our DFT code, r²SCAN single point with band energies, 3 runs (10 atoms): from 12 s (80 k-points, bands at 4 k-points) to 25 s (36 k-points, bands at 68 k-points) on 4 vCPUs (AMD EPYC), summing to 50 s.", "Our DFT code, HSE06 single point (10 atoms, 4×4×4 k-mesh): 78 s on 16 vCPUs (AMD EPYC).", "Our DFT code, r²SCAN DFPT Γ-point phonons, permittivity and Born charges with their ground state (10 atoms, 4×4×4 k-mesh, further k-points of its own for the field's response): 65 s on 16 vCPUs (AMD EPYC).", "pydefect, finite-size charge corrections, 14 runs: 2 to 4 s each on 4 vCPUs, summing to 35 s.", "Its runs, timed or not, include those on the perfect crystal, and any on an element, but not those behind its hull of competing phases."]}}